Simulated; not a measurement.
{"series": "Knocking atoms off bare W(110), then modified (added H: 3 in the cell, or 3.5 per nm²), along the normal", "what_changes": "the kicked atoms", "about": "These values are gathered from the members' own records, and the series may have further members that aren't given here. A pair of members is compared in the methods that have both. The methods disagree on it if two put it in opposite orders, each by more than any stated margin, and it's otherwise too close to tell if one is within that margin. Signs are counted likewise. A percentage is null where the mean size is within the margin. Agreement between methods doesn't show that they're right.", "quantities": [{"quantity": "the least kick that takes it off, in eV", "methods_and_checks": ["Molecular dynamics in r²SCAN in VASP, on few k-points, with each threshold found to within 3%. Where surfaces are compared, each has one site, chosen for its few bonds to the host, and beside a foreign atom if any is. It needn't be the easiest site. A group's atoms all get the same velocity, and the threshold for a recoil of just one of them could be quite different. A sample was searched again in other functionals. Three thresholds in r²SCAN were checked against electron-beam damage. A threshold's largest part is the energy to free an atom, which was checked by 24 elements' cohesive energies, without zero-point or spin–orbit terms. In r²SCAN those are a mean of 0.36 eV (6%) off, and the differences between elements 0.51 eV (25%), of which 94% have the right sign. The three thresholds meet the marks that were set beforehand, but those differences miss theirs, of 20%, so a comparison between elemental solids is rough."], "members": [{"member": "H from atom 60, with 3 bonds to W", "r²SCAN": 3.26}, {"member": "W from atom 49, with 11 bonds to H and W", "r²SCAN": 10.8}, {"member": "WH from atom 49, with 12 bonds to W", "note": "W leaves.", "r²SCAN": 10.6}]}, {"quantity": "the frozen removal energy, in eV", "methods_and_checks": ["In VASP, on few k-points. The energy to take the kicked atoms far away with every atom frozen, theirs and the slab's, as single points on the r²SCAN structure. The slab and the free atoms are each neutral, and each the lowest that a few starting spins led to. The other methods start from r²SCAN's electronic states, and only rVV10 has long-range dispersion. Nothing relaxes, so it's more than a desorption energy. It can't be measured."], "members": [{"member": "H from atom 60, with 3 bonds to W", "r²SCAN": 3.23, "r²SCAN+rVV10": 3.27, "PBEsol": 3.31, "RPBE": 2.96}, {"member": "W from atom 49, with 11 bonds to H and W", "r²SCAN": 10.06, "r²SCAN+rVV10": 10.46, "PBEsol": 11.37, "RPBE": 9.42}, {"member": "WH from atom 49, with 12 bonds to W", "r²SCAN": 11.12, "r²SCAN+rVV10": 11.55, "PBEsol": 12.27, "RPBE": 10.13}], "agreement": {"margin": 0.1, "all methods": {"on_each_member's_sign": {"agree": 3, "disagree": 0}, "on_each_pair's_order": {"agree": 3, "disagree": 0}}, "r²SCAN+rVV10 against r²SCAN": {"on_each_member's_sign": {"agree": 3, "disagree": 0}, "on_each_pair's_order": {"agree": 3, "disagree": 0}, "mean_difference": 0.29, "mean_absolute_difference_as_percent_of_the_mean_size": 3.6, "mean_absolute_difference_in_changes_between_members_as_percent_of_their_mean_size": 4.9}, "PBEsol against r²SCAN": {"on_each_member's_sign": {"agree": 3, "disagree": 0}, "on_each_pair's_order": {"agree": 3, "disagree": 0}, "mean_difference": 0.847, "mean_absolute_difference_as_percent_of_the_mean_size": 10.4, "mean_absolute_difference_in_changes_between_members_as_percent_of_their_mean_size": 15.6}, "RPBE against r²SCAN": {"on_each_member's_sign": {"agree": 3, "disagree": 0}, "on_each_pair's_order": {"agree": 3, "disagree": 0}, "mean_difference": -0.633, "mean_absolute_difference_as_percent_of_the_mean_size": 7.8, "mean_absolute_difference_in_changes_between_members_as_percent_of_their_mean_size": 9.1}}}]}